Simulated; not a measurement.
{"formula": "Ba3V4O13", "space_group": "C2/c", "property": "Raman spectrum", "method": {"name": "harmonic modes at Γ, from force constants, Born charges and Raman tensors by perturbation theory in r²SCAN, with Placzek's formula for a powder's areas at 532 nm and 300 K, off resonance", "program": "The DFT code, with our own scripts for the modes, their symmetries and their areas", "known_error": "In our tests on 40 insulators, half of 110 measured Raman lines were met within 1.4%, and nine in ten within 7%; the line of largest area was the one that is measured strongest in 8 of 10 crystals (whose spectra we took from memory), and no efficiency was set against a measured one."}, "notes": ["Strongest means of largest area. Widths aren't calculated, and a narrow line may stand taller.", "Only a few kinds of bond are examined in naming a mode's motion, so it may also stretch others.", "The remaining notes are on the crystal's structure and ground state.", "In our tests on thirteen oxides of pentavalent V, the gap in r²SCAN was from 13% narrower than the measured one to 30% wider, and more often wider."], "values": {"lines_allowed_by_symmetry": 60, "strongest_line_cm-1": 968, "strongest_line_percent_of_area": 22, "strongest_line_efficiency_1e-9_per_cm_per_sr": 190, "total_efficiency_1e-9_per_cm_per_sr": 860, "lines": [{"frequency_cm-1": 51, "symmetry": "Bg", "area_percent_of_strongest": 1, "kinetic_energy_and_motion": "O 50%, Ba 31%, V 19%"}, {"frequency_cm-1": 53, "symmetry": "Ag", "area_percent_of_strongest": 6, "kinetic_energy_and_motion": "Ba 65%, O 24%"}, {"frequency_cm-1": 55, "symmetry": "Bg", "area_percent_of_strongest": 2, "kinetic_energy_and_motion": "Ba 46%, O 34%, V 19%"}, {"frequency_cm-1": 65, "symmetry": "Bg", "area_percent_of_strongest": 2, "kinetic_energy_and_motion": "Ba 55%, O 24%, V 21%"}, {"frequency_cm-1": 65, "symmetry": "Ag", "area_percent_of_strongest": 9, "kinetic_energy_and_motion": "O 51%, V 25%, Ba 24%"}, {"frequency_cm-1": 66, "symmetry": "Ag", "area_percent_of_strongest": 6, "kinetic_energy_and_motion": "Ba 82%, O 15%"}, {"frequency_cm-1": 74, "symmetry": "Bg", "area_percent_of_strongest": 3, "kinetic_energy_and_motion": "Ba 75%"}, {"frequency_cm-1": 76, "symmetry": "Ag", "area_percent_of_strongest": 2, "kinetic_energy_and_motion": "Ba 64%, O 27%"}, {"frequency_cm-1": 84, "symmetry": "Ag", "area_percent_of_strongest": 6, "kinetic_energy_and_motion": "Ba 68%, O 18%"}, {"frequency_cm-1": 84, "symmetry": "Bg", "area_percent_of_strongest": "<1", "kinetic_energy_and_motion": "Ba 70%, O 18%"}, {"frequency_cm-1": 92, "symmetry": "Bg", "area_percent_of_strongest": 3, "kinetic_energy_and_motion": "Ba 61%, O 22%, V 17%"}, {"frequency_cm-1": 96, "symmetry": "Ag", "area_percent_of_strongest": 3, "kinetic_energy_and_motion": "O 54%, Ba 25%, V 21%; bends V₄O₁₃ groups"}, {"frequency_cm-1": 99, "symmetry": "Bg", "area_percent_of_strongest": 2, "kinetic_energy_and_motion": "O 63%, V 29%; bends V₄O₁₃ groups"}, {"frequency_cm-1": 116, "symmetry": "Ag", "area_percent_of_strongest": 6, "kinetic_energy_and_motion": "O 59%, V 21%, Ba 20%; bends V₄O₁₃ groups"}, {"frequency_cm-1": 117, "symmetry": "Bg", "area_percent_of_strongest": 9, "kinetic_energy_and_motion": "O 50%, V 25%, Ba 25%"}, {"frequency_cm-1": 122, "symmetry": "Ag", "area_percent_of_strongest": 3, "kinetic_energy_and_motion": "O 50%, V 31%, Ba 19%"}, {"frequency_cm-1": 123, "symmetry": "Bg", "area_percent_of_strongest": 1, "kinetic_energy_and_motion": "Ba 49%, O 39%"}, {"frequency_cm-1": 136, "symmetry": "Bg", "area_percent_of_strongest": 3, "kinetic_energy_and_motion": "O 38%, Ba 38%, V 24%"}, {"frequency_cm-1": 143, "symmetry": "Bg", "area_percent_of_strongest": "<1", "kinetic_energy_and_motion": "O 53%, Ba 24%, V 23%"}, {"frequency_cm-1": 146, "symmetry": "Ag", "area_percent_of_strongest": 5, "kinetic_energy_and_motion": "O 53%, V 35%; bends V₄O₁₃ groups"}, {"frequency_cm-1": 155, "symmetry": "Ag", "area_percent_of_strongest": 9, "kinetic_energy_and_motion": "O 75%, V 21%; bends V₄O₁₃ groups"}, {"frequency_cm-1": 175, "symmetry": "Ag", "area_percent_of_strongest": 4, "kinetic_energy_and_motion": "O 73%, V 18%; bends V₄O₁₃ groups"}, {"frequency_cm-1": 176, "symmetry": "Bg", "area_percent_of_strongest": "<1", "kinetic_energy_and_motion": "O 81%; bends V₄O₁₃ groups"}, {"frequency_cm-1": 183, "symmetry": "Bg", "area_percent_of_strongest": 5, "kinetic_energy_and_motion": "O 72%, V 25%; bends V₄O₁₃ groups"}, {"frequency_cm-1": 201, "symmetry": "Ag", "area_percent_of_strongest": 10, "kinetic_energy_and_motion": "O 87%; bends V₄O₁₃ groups"}, {"frequency_cm-1": 208, "symmetry": "Bg", "area_percent_of_strongest": 33, "kinetic_energy_and_motion": "O 86%; bends V₄O₁₃ groups"}, {"frequency_cm-1": 235, "symmetry": "Ag", "area_percent_of_strongest": 4, "kinetic_energy_and_motion": "O 87%; bends V₄O₁₃ groups"}, {"frequency_cm-1": 250, "symmetry": "Bg", "area_percent_of_strongest": "<1", "kinetic_energy_and_motion": "O 86%; bends V₄O₁₃ groups"}, {"frequency_cm-1": 252, "symmetry": "Ag", "area_percent_of_strongest": 18, "kinetic_energy_and_motion": "O 85%; bends V₄O₁₃ groups"}, {"frequency_cm-1": 262, "symmetry": "Bg", "area_percent_of_strongest": 18, "kinetic_energy_and_motion": "O 82%, V 16%; bends V₄O₁₃ groups"}, {"frequency_cm-1": 271, "symmetry": "Ag", "area_percent_of_strongest": 16, "kinetic_energy_and_motion": "O 78%, V 21%; bends V₄O₁₃ groups"}, {"frequency_cm-1": 286, "symmetry": "Bg", "area_percent_of_strongest": 3, "kinetic_energy_and_motion": "O 82%, V 18%; bends V₄O₁₃ groups"}, {"frequency_cm-1": 286, "symmetry": "Ag", "area_percent_of_strongest": 3, "kinetic_energy_and_motion": "O 82%, V 17%; bends V₄O₁₃ groups"}, {"frequency_cm-1": 322, "symmetry": "Bg", "area_percent_of_strongest": 6, "kinetic_energy_and_motion": "O 92%; bends V₄O₁₃ groups"}, {"frequency_cm-1": 331, "symmetry": "Ag", "area_percent_of_strongest": 5, "kinetic_energy_and_motion": "O 91%; bends V₄O₁₃ groups"}, {"frequency_cm-1": 344, "symmetry": "Bg", "area_percent_of_strongest": 4, "kinetic_energy_and_motion": "O 81%, V 19%; bends V₄O₁₃ groups"}, {"frequency_cm-1": 362, "symmetry": "Bg", "area_percent_of_strongest": 5, "kinetic_energy_and_motion": "O 86%; bends V₄O₁₃ groups"}, {"frequency_cm-1": 362, "symmetry": "Ag", "area_percent_of_strongest": 15, "kinetic_energy_and_motion": "O 88%; bends V₄O₁₃ groups"}, {"frequency_cm-1": 370, "symmetry": "Bg", "area_percent_of_strongest": 1, "kinetic_energy_and_motion": "O 80%, V 19%; bends V₄O₁₃ groups"}, {"frequency_cm-1": 373, "symmetry": "Ag", "area_percent_of_strongest": 4, "kinetic_energy_and_motion": "O 85%; bends V₄O₁₃ groups"}, {"frequency_cm-1": 379, "symmetry": "Bg", "area_percent_of_strongest": 6, "kinetic_energy_and_motion": "O 88%; bends V₄O₁₃ groups"}, {"frequency_cm-1": 394, "symmetry": "Ag", "area_percent_of_strongest": 11, "kinetic_energy_and_motion": "O 87%; bends V₄O₁₃ groups"}, {"frequency_cm-1": 398, "symmetry": "Bg", "area_percent_of_strongest": 9, "kinetic_energy_and_motion": "O 88%; bends V₄O₁₃ groups"}, {"frequency_cm-1": 399, "symmetry": "Ag", "area_percent_of_strongest": 8, "kinetic_energy_and_motion": "O 89%; bends V₄O₁₃ groups"}, {"frequency_cm-1": 495, "symmetry": "Ag", "area_percent_of_strongest": 11, "kinetic_energy_and_motion": "O 52%, V 47%; stretches V–O symmetrically"}, {"frequency_cm-1": 567, "symmetry": "Bg", "area_percent_of_strongest": "<1", "kinetic_energy_and_motion": "O 53%, V 47%; stretches V–O"}, {"frequency_cm-1": 583, "symmetry": "Ag", "area_percent_of_strongest": 6, "kinetic_energy_and_motion": "V 56%, O 44%; stretches V–O"}, {"frequency_cm-1": 750, "symmetry": "Bg", "area_percent_of_strongest": "<1", "kinetic_energy_and_motion": "O 77%, V 23%; stretches V–O antisymmetrically"}, {"frequency_cm-1": 803, "symmetry": "Ag", "area_percent_of_strongest": 19, "kinetic_energy_and_motion": "O 74%, V 26%; stretches V–O"}, {"frequency_cm-1": 851, "symmetry": "Ag", "area_percent_of_strongest": 2, "kinetic_energy_and_motion": "O 64%, V 36%; stretches V–O antisymmetrically"}, {"frequency_cm-1": 851, "symmetry": "Bg", "area_percent_of_strongest": 2, "kinetic_energy_and_motion": "O 75%, V 25%; stretches V–O"}, {"frequency_cm-1": 858, "symmetry": "Bg", "area_percent_of_strongest": "<1", "kinetic_energy_and_motion": "O 66%, V 34%; stretches V–O antisymmetrically"}, {"frequency_cm-1": 870, "symmetry": "Ag", "area_percent_of_strongest": 4, "kinetic_energy_and_motion": "O 66%, V 34%; stretches V–O antisymmetrically"}, {"frequency_cm-1": 886, "symmetry": "Bg", "area_percent_of_strongest": 4, "kinetic_energy_and_motion": "O 66%, V 34%; stretches V–O antisymmetrically"}, {"frequency_cm-1": 907, "symmetry": "Ag", "area_percent_of_strongest": 20, "kinetic_energy_and_motion": "O 91%; stretches V–O"}, {"frequency_cm-1": 912, "symmetry": "Bg", "area_percent_of_strongest": "<1", "kinetic_energy_and_motion": "O 93%; stretches V–O"}, {"frequency_cm-1": 931, "symmetry": "Ag", "area_percent_of_strongest": 7, "kinetic_energy_and_motion": "O 70%, V 30%; stretches V–O antisymmetrically"}, {"frequency_cm-1": 950, "symmetry": "Bg", "area_percent_of_strongest": 6, "kinetic_energy_and_motion": "O 73%, V 27%; stretches V–O"}, {"frequency_cm-1": 960, "symmetry": "Bg", "area_percent_of_strongest": "<1", "kinetic_energy_and_motion": "O 85%; stretches V–O"}, {"frequency_cm-1": 968, "symmetry": "Ag", "area_percent_of_strongest": 100, "kinetic_energy_and_motion": "O 82%, V 18%; stretches V–O symmetrically"}], "optical_modes_by_where_symmetry_allows_them": {"Raman": "29Ag + 31Bg", "infrared": "28Au + 29Bu"}, "mean_electronic_permittivity": 3.32}, "structure": {"cell": {"a": 15.966, "b": 8.878, "c": 10.243, "beta": 111.6}, "sites": [["Ba", "4e", 0, 0.1001, 0.25], ["Ba", "8f", 0.2028, 0.1713, 0.6899], ["V", "8f", 0.0904, 0.1929, -0.0018], ["V", "8f", 0.1108, 0.4769, 0.3646], ["O", "4e", 0, 0.4228, 0.25], ["O", "8f", 0.0198, 0.1585, 0.5459], ["O", "8f", 0.1107, 0.3933, -0.0063], ["O", "8f", 0.1297, 0.096, 0.8914], ["O", "8f", 0.1438, 0.1379, 0.166], ["O", "8f", 0.162, 0.3188, 0.4357], ["O", "8f", 0.1668, 0.4517, 0.7725]], "relaxed_in": "r²SCAN", "starting_structure": "a measured one from the Crystallography Open Database"}, "ground_state": {"method": "r²SCAN", "program": "dft", "energy_above_hull_meV_per_atom": 2, "magnetic_order": "none"}, "notes_on_the_results": {"notes": ["In the vibration at 968 cm⁻¹, with the largest move of an atom taken as 0.1 Å, the first-order changes of length include −0.05 to +0.12 Å for V–O (1.65 to 1.81 Å long, and changing most at 1.65) and −0.07 to 0.00 Å for Ba–O (2.68 to 3.20 Å long, and changing most at 2.77).", "For the three strongest lines, the sites with at least 15% of the kinetic energy are: O6 (40%), O7 (34%) and V2 (16%) in the Ag line at 968 cm⁻¹; O5 (17%), O6 (17%) and O2 (16%) in the Bg line at 208 cm⁻¹; O2 (23%), O3 (21%), O5 (21%) and O4 (17%) in the Ag line at 907 cm⁻¹. An element's sites are numbered in the structure's order.", "A separate calculation of its harmonic spectrum, by frozen waves, found no imaginary mode at its own wavevectors."]}, "run_times": {"this_property": ["r²SCAN DFPT Γ-point phonons, permittivity and Born charges with their ground state (40 atoms, 18 k-points, further k-points of its own for the field's response): 1.7 min on 16 vCPUs (AMD EPYC).", "r²SCAN DFPT Raman tensors and χ⁽²⁾ with their ground state (40 atoms, 2×2×2 k-mesh, further k-points of its own for the field's response): 3.8 min on 16 vCPUs (AMD EPYC).", "Together these used 88 vCPU-minutes."]}}